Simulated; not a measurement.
{"formula": "Sb2Te3", "space_group": "R-3m", "property": "the electronic and static permittivities, Born charges and optical vibrations at Γ", "method": {"name": "the dielectric response, starting from the crystal as relaxed in HSE06+D3", "program": "our DFT code", "as_run": ["Our DFT code calculated the response to a field and the vibrations at Γ by perturbation theory in HSE06+D3, for the relaxed crystal. The force constants come from a coarser k-mesh than usual, on which soft polar vibrations come out too soft."], "in_general": "Perturbation theory gives the electronic permittivity and, except in most magnets, the Born charges. Where it can't take the ground state's functional, another stands in. Harmonic vibrations give the ions' part. Against measurements, r²SCAN's electronic permittivity was typically 5% off (HSE06's 2%), at worst 31% high or 66% low, and the top frequency 3%. Across 120 crystals, r²SCAN's static permittivity was typically 4% off below 20, and 21% above. Our DFT code gives the electrons' response and force constants. A repeat uses VASP. Our own scripts take slopes where runs give only forces or Berry phases, impose symmetry and sum rules, find the modes, and apply Gonze and Lee's formulas."}, "caution": "Some of these results are doubtful; see the notes after them.", "structure": {"cell": {"a": 4.202, "c": 29.849}, "sites": [["Sb", "6c", 0, 0, 0.3985], ["Te", "3a", 0, 0, 0], ["Te", "6c", 0, 0, 0.2116]], "relaxed_in": "HSE06+D3", "starting_structure": "a measured one from the Crystallography Open Database"}, "values": {"electronic_permittivity": null, "static_permittivity": null, "refractive_index": null, "birefringence": null, "lowest_optical_vibration_at_Γ_in_cm⁻¹": null, "highest_vibration_at_Γ_without_the_longitudinal_shift_in_cm⁻¹": null, "highest_vibration_at_Γ_with_the_longitudinal_shift_in_cm⁻¹": null}, "notes_on_the_results": {"notes": ["Our DFT code calculated the response to a field and the vibrations at Γ by perturbation theory in HSE06+D3, for the relaxed crystal. The force constants come from a coarser k-mesh than usual, on which soft polar vibrations come out too soft.", "This tool's values are printed only as calculated, and are too unsure to count as results. In HSE06 the least direct gap is under our limit of 0.3 eV, below which the response to a field may not be converged. It has a soft vibration that may be polar, which may need a finer k-mesh than is used for a cell of this size.", "Electronic permittivity ε∞, with the ions held: 54.51 in the plane of a and b and 34.46 along c, with a mean of 47.83. Well below the gap and above the vibrations, the mean gives a refractive index of 6.916, and the birefringence is 1.513, with the lower index for a field along c.", "Born charges in e, as means over directions: Sb +8.37 (principal values +4.51, +10.30 and +10.30), Te1 −7.28 (principal values −7.90, −7.90 and −6.03), Te2 −4.73 (principal values −6.35, −6.35 and −1.49).", "The static permittivity is too unsure to count as a result. It rests on a soft polar vibration, at about 44 cm⁻¹, which may need a finer k-mesh than this calculation has. As calculated, the static permittivity would be 532 in the plane of a and b and 45.2 along c, with a mean of 370. The polar vibrations' mean frequency, weighted by what each adds and taken over inverse squares, is only roughly 44 cm⁻¹.", "Optical vibrations at Γ, without the longitudinal shift, in cm⁻¹: 44* (×2), 52 (×2), 77, 111* (×2), 116*, 128 (×2), 160*, 183. Those marked * are infrared-active. The lowest one's kinetic energy is 61% Sb and 39% Te, and the highest one's 64% Sb and 36% Te. With the field that a long polar wave brings, the polar vibrations reach 174 cm⁻¹ at most, so the highest frequency is still the 183 of one that isn't polar."], "on_the_method": {"caveats": ["This tool's values are printed only as calculated, and are too unsure to count as results. In HSE06 the least direct gap is under our limit of 0.3 eV, below which the response to a field may not be converged. It has a soft vibration that may be polar, which may need a finer k-mesh than is used for a cell of this size.", "The static permittivity is too unsure to count as a result. It rests on a soft polar vibration, at about 44 cm⁻¹, which may need a finer k-mesh than this calculation has."]}}, "run_times": {"this_calculation": ["Our DFT code, HSE06+D3 DFPT Γ-point phonons with their ground state (5 atoms, 121 k-points): 15 min on 32 vCPUs (AMD EPYC).", "Our DFT code, HSE06 single point (5 atoms, 50 k-points): 62 s on 16 vCPUs (Intel Xeon).", "Our DFT code, HSE06 DFPT permittivity and Born charges with their ground state (5 atoms, 50 k-points): 11 min on 16 vCPUs (Intel Xeon).", "Our DFT code, HSE06 DFPT permittivity and Born charges with their ground state (5 atoms, 256 k-points, 3,872-point non-uniform k-mesh for the field's response in a reduced basis, 3×3×3 k-mesh for the exact exchange in that response): 13 min on 32 vCPUs (AMD EPYC).", "Together these used 18 vCPU-hours."]}}